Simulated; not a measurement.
{"formula": "(NH4)2CuF4·2H2O", "space_group": "C2/c", "property": "refractive index and optical absorption", "method": {"name": "r²SCAN+rVV10 by independent particles, moved to HSE06's gap, without excitons, local fields, phonons or spin–orbit coupling", "program": "dft", "known_error": "We have no test on magnets, and in our tests on 54 other crystals with direct gaps over 1.2 eV, it missed the refractive index measured below the gap by 3% on average."}, "notes": ["The onsets share the error of HSE06's gap. In our tests on nine magnetic oxides of copper, HSE06's gap was always wider than the measured one, by 1.4 eV on average.", "The remaining notes are on the crystal's structure and ground state.", "r²SCAN binds monovalent Cu in oxides too weakly against divalent Cu and the metal, by about 0.1 eV for each Cu atom in our test against measurement. So it makes Cu₂O unstable against CuO and Cu, though the real one is stable.", "Without a U, the gap in r²SCAN+rVV10 of a compound with moments on an open d shell can be several times too narrow.", "r²SCAN+rVV10 can choose the wrong magnetic order, or give one to a crystal that really has none."], "caution": "Some of these results are doubtful; see the notes after them.", "values": {"refractive_index_at_long_wavelengths": 1.44, "electronic_permittivity": 2.06, "refractive_index_at_589_nm": 1.44, "refractive_index_at_589_nm_by_polarisation": {"at 13° from a": 1.42, "along b": 1.46, "at 30° from c": 1.46}, "birefringence_at_long_wavelengths": 0.038, "birefringence_at_589_nm": 0.04, "abbe_number": 90, "onset_of_direct_absorption_at_1_per_μm_eV": 4.97, "onset_above_band_gap_eV": 0.0, "onset_of_direct_absorption_at_10_per_μm_eV": 5.95, "direct_absorption_at_589_nm_per_μm": 0, "efficiency_of_an_ideal_solar_cell_0.5_μm_thick_by_direct_absorption_percent": 0.0}, "structure": {"cell": {"a": 10.567, "b": 8.957, "c": 7.098, "beta": 107.22}, "sites": [["N", "8f", 0.204, 0.0543, 0.0147], ["H", "8f", 0.026, 0.3719, 0.6042], ["H", "8f", 0.1134, 0.0138, 0.9273], ["H", "8f", 0.1368, 0.2515, 0.6078], ["H", "8f", 0.1909, 0.1345, 0.1117], ["H", "8f", 0.2505, 0.1037, 0.9211], ["H", "8f", 0.2577, 0.0336, 0.5922], ["Cu", "4e", 0, 0.2869, 0.25], ["O", "8f", 0.0437, 0.2808, 0.5379], ["F", "4e", 0, 0.0734, 0.25], ["F", "4e", 0, 0.5017, 0.25], ["F", "8f", 0.2202, 0.2943, 0.2668]], "relaxed_in": "r²SCAN+rVV10", "starting_structure": "a measured one from the Crystallography Open Database"}, "ground_state": {"method": "r²SCAN+rVV10", "program": "dft", "energy_above_hull_meV_per_atom": 3, "magnetic_order": "antiferromagnetic"}, "notes_on_the_results": {"notes": ["Every transition is moved up by 3.31 eV, which makes the least direct gap 4.97 eV, as in HSE06. That is also its band gap.", "The transition across r²SCAN+rVV10's least direct gap is forbidden or nearly so: its Kane energy 2|p|²/m is under 0.01 eV. No transition at that point up to 3.0 eV higher has a mean Kane energy of 1 eV.", "Some polarisation reaches 1 per μm at 4.97 eV, but from 5.14 to 5.67 eV none does, and only at 7.99 eV do they all. The first polarisation lies at 43° from a and the last along a, 45° apart. In between, the strongest absorption falls back to 0.00 per μm, at 5.27 eV.", "Up to 12 eV, the mean ε₂, smoothed by 0.1 eV, has peaks of 0.29 at 6.0 eV, 0.32 at 7.9 eV and 1.0 at 9.1 eV.", "The shift exceeds the gap that it corrects, so the strength of the absorption near the edge is uncertain. Where that absorption is strong, the index is uncertain too, even at long wavelengths. In a magnet one shift for all transitions is crude, and those within an ion's own shell, which colour many such crystals, are missing.", "A weaker band lies below the main absorption, and the onset at 1 per μm may be either's."]}, "run_times": {"this_property": ["HSE06 single point with band energies (84 atoms, 12 k-points, bands at 6 k-points, spin-polarised): 89 s on 32 vCPUs (Intel Xeon).", "r²SCAN+rVV10 single point with independent-particle optics (84 atoms, 72 k-points, 337 bands, k·p interpolation between the k-points, spin-polarised): 5.0 min on 16 vCPUs (Intel Xeon).", "r²SCAN+rVV10 single point with independent-particle optics (84 atoms, 72 k-points, 1 k-point for the optics, 103 empty bands, spin-polarised): 3.0 min on 16 vCPUs (Intel Xeon).", "Together these used 2.9 vCPU-hours."]}}